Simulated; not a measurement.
{"formula": "Mn3SbO8", "space_group": "P6_3mc", "property": "electric field gradients and quadrupole couplings", "method": {"name": "r²SCAN+U (U = 1.7 eV on Mn)", "program": "dft", "known_error": "In our tests on 74 crystals, none a known magnet or with a U, 83 quadrupole couplings lay typically 10% from the measured ones, but small ones can be far off, and in four salts with nearly degenerate d orbitals Fe's Mössbauer splittings were mostly 1.6 to 3 times too large."}, "notes": ["The gradients are for atoms at rest. Vzz is the tensor's principal value of largest size. A coupling is the size of eQVzz/h, for the isotope's tabulated quadrupole moment Q (Stone, IAEA, INDC(NDS)-0833, 2021). A site's number counts its element's sites in the structure's order.", "Spin–orbit coupling is left out, which can move the gradients at and beside Sb. In our tests it moved some heavy elements' by next to nothing, and Bi's in Bi₂Se₃ by over half.", "The gradients are those of the magnetic state, whose order, uneven filling of the orbitals or slight distortion can give a site a gradient or an asymmetry that the structure's symmetry forbids. Where it makes a site's atoms differ, the largest is given. An NQR line leaves out the hyperfine field of that order, which would split it.", "The remaining notes are on the crystal's structure and ground state.", "r²SCAN+U can choose the wrong magnetic order, or give one to a crystal that really has none."], "caution": "Some of these results are doubtful; see the notes after them.", "values": {"sites": {"Mn": {"Vzz_1e21_V_per_m2": 2.53, "asymmetry": 0.67, "isotope": "55Mn", "quadrupole_coupling_size_MHz": 20.2, "highest_NQR_line_MHz": 5.65}, "Sb": {"Vzz_1e21_V_per_m2": -4.96, "asymmetry": 0.0, "Vzz_axis": "along c", "isotope": "121Sb", "quadrupole_coupling_size_MHz": 65.1, "highest_NQR_line_MHz": 19.5}, "O1": {"Vzz_1e21_V_per_m2": -4.38, "asymmetry": 0.0, "isotope": "17O", "quadrupole_coupling_size_MHz": 2.71, "highest_NQR_line_MHz": 0.814}, "O2": {"Vzz_1e21_V_per_m2": -3.82, "asymmetry": 0.0, "isotope": "17O", "quadrupole_coupling_size_MHz": 2.36, "highest_NQR_line_MHz": 0.709}, "O3": {"Vzz_1e21_V_per_m2": -10.9, "asymmetry": 0.76, "isotope": "17O", "quadrupole_coupling_size_MHz": 6.77, "highest_NQR_line_MHz": 1.86}, "O4": {"Vzz_1e21_V_per_m2": -6.8, "asymmetry": 0.34, "isotope": "17O", "quadrupole_coupling_size_MHz": 4.21, "highest_NQR_line_MHz": 1.24}}}, "structure": {"cell": {"a": 5.798, "c": 9.207}, "sites": [["Mn", "6c", 0.1676, 0.8324, 0], ["Sb", "2b", "1/3", "2/3", 0.277], ["O", "2a", 0, 0, 0.0951], ["O", "2b", "1/3", "2/3", 0.8999], ["O", "6c", 0.1664, 0.8336, 0.3888], ["O", "6c", 0.4814, 0.5186, 0.1269]], "relaxed_in": "r²SCAN+U (U = 1.7 eV on Mn)", "starting_structure": "a calculated one from the Alexandria database"}, "ground_state": {"method": "r²SCAN+U", "program": "dft", "energy_above_hull_meV_per_atom": 95, "magnetic_order": "ferromagnetic"}, "notes_on_the_results": {"notes": ["By Löwdin's projections, Sb's p orbital along the axis of Vzz holds 0.60 electrons, and the two across it 0.57 each on average. These counts move charge from anions to cations, so they compare only between sites with like neighbours, and to about 0.03 electron. In our tests an imbalance of under 0.2 electron followed the gradient poorly.", "At Mn, O1, O2, O3 and O4, a coarser mesh of k-points may change the gradient by up to a quarter, or by 0.04 × 10²¹ V/m² where it is small.", "The remaining notes are on the crystal's structure and ground state.", "The electrons with a U may settle in several states, and this is the lowest that a search found in this cell.", "The ground state's Fermi level lies about 0.5 eV above a gap of about 1.4 eV, with 2 electrons between them for every 24 atoms.", "The crystal comes out as a metal with its U, which suits insulators: a U favours moments, and an order of charges or orbitals that would open a gap can be missed."]}, "run_times": {"this_property": ["r²SCAN+U single point with electric field gradients, 2 runs (24 atoms, spin-polarised): 63 s (486 k-points) and 94 s (847 k-points) on 16 vCPUs (AMD EPYC).", "r²SCAN+U single point (24 atoms, 486 k-points, spin-polarised): 84 s on 16 vCPUs (AMD EPYC).", "Together these used 64 vCPU-minutes."]}}